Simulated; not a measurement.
{"material": "amorphous SiO₂/largely crystalline HfO₂ with an oxide layer of Gd, at 10.9×10¹⁴ cations/cm²", "family": "thinner and thicker dipole layers between amorphous silica and largely crystalline hafnia", "design": {"dopant": "Gd", "codopant": null, "share": 50, "cations": 12}, "added_cations_1e14_per_cm2": {"Gd": 10.88}, "method": "Learned potentials made this structure. NEP89 quenched the two films, and PET-MAD relaxed them, and then, with every mass set to 25 u, melted the middle of the stack at 5000 K, held it at 3200 K for 4.5 ps, cooled it to 1400 K in 9 ps and then to 100 K, and relaxed it. r²SCAN in VASP at 420 eV (PAW, Γ point, dipole correction) then relaxed it for up to 12 steps, towards 0.12 eV/Å. Atoms tagged 0 stayed where the potentials put them, and those tagged 2 moved as one body. A threshold shift is the vacuum step of a blank, which is the same stack with a layer of HfO₂, less this stack's. The learned potential is poor for open 4f shells, so it melted Y in place of Gd, and only the DFT relaxation tells the two apart. There Gd is trivalent, with its 4f electrons held in the core, so their levels are left out of the gap. Our DFT code has no PAW file of Eu, Gd or Yb with 4f in the core, so VASP calculated these cells. The undoped ones are our DFT code's. The blank's layer has as many cations as this one. What HSE06 adds to the blank is taken from a blank with eight. No cell was tested for whether bonds still join the silica to the hafnia.", "check_against_measurements": "At this dose the method failed its check. With La, Al and Y, mean shifts from the blank were 0.37 V off, where predicting no shift gives 0.29, though the three came out in the measured order. From the stack with no layer, which wasn't the check's zero, they were 0.20 V off. The measured values were interpolated or scaled from other doses, and the other elements and quantities are unchecked at this one. Measured with Gd alone, in other stacks: about −0.35 V from a cap of unknown dose, though +0.11 V without the gate's silicon overlayer (Caraveo-Frescas et al., Applied Physics Letters, 2012).", "limits": "There is no silicon channel, gate metal or fixed charge, and the layer was put at the interface by hand. The potentials have no explicit long-range electrostatics. PET-MAD's energies favour large dipoles more than r²SCAN's do, so it probably exaggerates differences between layers. The slab's free faces can set its gap. The melt's height is fixed by an assumed volume for each oxide, which the added thickness mostly repeats.", "note": "This is one small glass. Its step scatters from glass to glass by 0.6 to 1.2 V, depending on the layer, so only the mean of many is a prediction. A state's shares are of its weight inside VASP's PAW spheres, and another division would give other shares.", "zero_of_the_shifts": "The blank only adds HfO₂ to HfO₂, which should shift nothing, yet its vacuum step lies 0.41 ± 0.05 V from that of the stack with no layer, for an unknown cause. So the zero of these shifts is unsure by about that much, and those from the blank were mostly more negative than the measured ones.", "threshold_shift_of_all_cells_V": {"mean": -0.701, "standard_error": 0.078, "cells": 128, "mean_from_the_stack_with_no_layer": -0.291}, "r2SCAN": {"vacuum_step_hafnia_less_silica_eV": -0.059, "slab_gap_eV": 3.705, "highest_filled_state_shares": {"O": 0.94, "Si": 0.0, "Hf": 0.05, "Gd": 0.0}, "lowest_empty_state_shares": {"O": 0.33, "Si": 0.11, "Hf": 0.15, "Gd": 0.41}, "threshold_shift_V": -1.872, "largest_force_left_eV_per_angstrom": 0.305, "dopants": {"Gd": {"effective_coordination_number": 5.14, "oxygen_bond_angstrom": 2.282, "share_of_its_oxygens_on_Si": 0.33, "share_of_its_oxygens_on_Hf": 0.56}}, "Si_O_Si_bridges": 43, "oxygens_on_one_Si": 10, "O_O_bonds": 0}, "structure_from_the_learned_potentials": {"cell_angstrom": [10.5, 10.5, 31.0], "elements": "O O O Si O Si O Si O O O Si Si O Si O Si O O Si O O O Si Si O O O Si Si O Si O Si O Si O Si O Si O O Si O Si O O O O Si O O O O O O O O O O Si O Si O Si O O O O O Si O O O O O Hf O Hf Hf Hf Hf O O O O Hf O O Hf O O Hf O O Hf O O Hf O O O Hf O O O O Hf O Hf Hf O O O Hf O Hf O Hf O Hf O O Hf O O O O O O O O O O Hf Hf O Hf O Hf O O Hf O Gd O O Gd O O Gd Gd O O Gd O O Gd O Gd Gd O O Gd O Gd O Gd Gd O O O O O", "tags": "000101100101110000010110110111000110101010011011010010101100001101010001111121112211212122222212221121112121221222111212111222212112112122122112111111111111111111111111111111", "positions_angstrom": [[5.747, 2.725, 7.817], [1.735, 3.892, 5.849], [0.318, 4.396, 7.995], [6.22, 3.121, 9.319], [6.294, 5.914, 7.677], [5.109, 4.262, 11.786], [1.682, 3.921, 10.314], [0.259, 4.372, 6.368], [9.318, 0.576, 5.587], [6.026, 5.446, 12.4], [5.131, 6.697, 5.581], [9.725, 9.676, 10.913], [0.695, 4.992, 9.487], [9.302, 4.05, 12.778], [8.843, 1.992, 6.247], [10.344, 5.91, 5.964], [7.461, 5.685, 8.779], [9.013, 8.357, 6.227], [1.593, 8.544, 7.951], [6.981, 8.171, 10.454], [6.5, 4.325, 5.626], [5.754, 8.929, 9.752], [9.668, 9.859, 12.512], [5.953, 2.95, 6.228], [1.595, 8.03, 9.488], [6.596, 8.074, 12.037], [3.918, 0.04, 8.814], [9.976, 5.246, 10.54], [10.024, 5.367, 12.211], [4.269, 8.968, 9.132], [9.634, 3.344, 5.757], [9.035, 6.769, 6.429], [1.346, 0.962, 8.619], [2.098, 3.985, 11.886], [5.474, 2.846, 12.452], [6.416, 5.857, 6.048], [0.447, 8.728, 10.379], [2.049, 9.017, 6.468], [6.462, 1.825, 10.261], [10.226, 0.905, 8.65], [7.149, 6.625, 10.04], [4.352, 7.884, 7.92], [3.193, 3.701, 6.577], [1.477, 6.415, 9.393], [6.059, 6.907, 13.095], [0.735, 9.336, 5.611], [3.067, 8.438, 10.122], [7.022, 7.252, 14.322], [9.304, 1.963, 7.816], [6.123, 1.458, 11.849], [8.743, 6.346, 8.002], [9.842, 10.011, 7.923], [3.568, 4.66, 12.169], [4.4, 3.028, 5.664], [8.317, 9.04, 10.366], [3.531, 5.275, 7.058], [5.184, 4.085, 10.167], [5.207, 0.172, 12.124], [7.236, 1.981, 5.912], [2.794, 10.474, 6.576], [9.833, 9.723, 6.323], [7.792, 6.409, 5.474], [2.296, 2.23, 14.363], [2.807, 3.591, 15.071], [3.943, 6.858, 6.684], [9.833, 0.69, 10.223], [7.516, 4.09, 9.096], [3.301, 0.969, 14.621], [2.828, 7.73, 5.87], [3.059, 2.506, 7.699], [2.815, 0.906, 7.928], [7.518, 1.177, 12.65], [2.489, 0.402, 21.182], [5.983, 4.964, 18.312], [5.66, 5.78, 21.597], [8.949, 4.468, 17.854], [0.443, 5.656, 25.096], [9.241, 0.782, 17.851], [5.659, 4.3, 20.249], [1.163, 0.653, 19.846], [2.194, 8.32, 23.991], [7.442, 5.657, 25.096], [3.734, 8.882, 16.58], [0.711, 2.586, 19.667], [7.444, 6.909, 23.513], [9.239, 7.76, 21.676], [9.192, 8.32, 23.994], [1.647, 7.267, 18.746], [7.441, 4.185, 23.708], [5.69, 3.069, 23.998], [0.442, 9.435, 23.709], [9.191, 4.509, 25.523], [7.444, 0.404, 25.102], [7.44, 1.658, 23.521], [0.599, 5.327, 20.347], [0.443, 0.403, 25.103], [5.697, 9.757, 25.524], [2.193, 4.507, 25.526], [2.228, 4.093, 20.02], [4.08, 2.951, 19.726], [7.445, 9.438, 23.705], [5.737, 8.286, 21.825], [7.364, 6.959, 21.461], [5.596, 2.436, 16.749], [5.688, 1.701, 25.475], [7.306, 2.729, 19.673], [2.191, 6.949, 25.464], [0.452, 7.424, 20.566], [5.692, 6.952, 25.466], [3.941, 5.656, 25.094], [10.089, 0.53, 16.081], [3.939, 4.183, 23.706], [9.19, 9.755, 25.527], [9.194, 1.699, 25.475], [2.225, 8.908, 17.803], [7.781, 5.313, 20.356], [5.794, 9.455, 19.879], [2.19, 1.697, 25.477], [7.749, 6.09, 18.348], [5.69, 4.511, 25.52], [3.886, 1.756, 21.45], [5.74, 2.93, 21.855], [4.09, 8.435, 19.687], [2.19, 3.066, 24.001], [0.442, 6.908, 23.511], [3.943, 6.909, 23.511], [2.195, 9.754, 25.522], [3.707, 5.467, 20.201], [9.195, 6.95, 25.468], [6.139, 10.099, 18.023], [2.121, 7.788, 21.691], [0.442, 1.656, 23.519], [2.433, 3.163, 21.835], [5.442, 0.52, 21.062], [9.19, 3.068, 24.0], [3.997, 7.14, 21.268], [3.94, 1.658, 23.519], [5.695, 8.32, 23.992], [7.826, 10.331, 20.36], [3.945, 0.404, 25.102], [3.947, 9.436, 23.708], [8.976, 2.641, 21.841], [7.348, 1.514, 21.334], [0.442, 4.183, 23.709], [9.42, 3.808, 20.165], [0.944, 6.438, 15.586], [2.089, 8.259, 13.723], [7.68, 2.503, 17.383], [7.062, 7.799, 19.616], [4.568, 7.374, 13.537], [9.395, 2.074, 13.357], [3.825, 9.574, 13.48], [8.705, 1.952, 15.438], [7.501, 7.525, 17.063], [2.752, 6.114, 14.331], [0.713, 9.351, 16.567], [9.541, 7.051, 18.838], [0.553, 5.75, 17.571], [4.277, 5.947, 15.906], [4.131, 4.128, 16.989], [0.077, 8.089, 14.342], [0.229, 9.385, 19.707], [1.177, 5.126, 12.611], [8.67, 9.203, 18.617], [2.001, 2.575, 12.71], [7.456, 9.617, 13.597], [9.676, 6.786, 12.818], [4.738, 0.449, 16.512], [5.608, 7.703, 16.016], [9.056, 9.701, 15.077], [2.184, 4.357, 17.995], [0.787, 1.659, 14.777], [2.401, 0.342, 18.343], [5.67, 9.755, 14.89]]}, "structure_after_r2SCAN": {"cell_angstrom": [10.5, 10.5, 31.0], "elements": "O O O Si O Si O Si O O O Si Si O Si O Si O O Si O O O Si Si O O O Si Si O Si O Si O Si O Si O Si O O Si O Si O O O O Si O O O O O O O O O O Si O Si O Si O O O O O Si O O O O O Hf O Hf Hf Hf Hf O O O O Hf O O Hf O O Hf O O Hf O O Hf O O O Hf O O O O Hf O Hf Hf O O O Hf O Hf O Hf O Hf O O Hf O O O O O O O O O O Hf Hf O Hf O Hf O O Hf O Gd O O Gd O O Gd Gd O O Gd O O Gd O Gd Gd O O Gd O Gd O Gd Gd O O O O O", "tags": "000101100101110000010110110111000110101010011011010010101100001101010001111121112211212122222212221121112121221222111212111222212112112122122112111111111111111111111111111111", "positions_angstrom": [[5.747, 2.725, 7.817], [1.735, 3.892, 5.849], [0.318, 4.396, 7.995], [6.196, 3.141, 9.306], [6.294, 5.914, 7.677], [4.948, 4.2, 11.722], [1.571, 3.877, 10.218], [0.259, 4.372, 6.368], [9.318, 0.576, 5.587], [5.85, 5.387, 12.334], [5.131, 6.697, 5.581], [9.719, 9.679, 10.928], [0.642, 5.012, 9.456], [9.097, 3.876, 12.518], [8.843, 1.992, 6.247], [10.344, 5.91, 5.964], [7.461, 5.685, 8.779], [9.013, 8.357, 6.227], [1.593, 8.544, 7.951], [6.979, 8.168, 10.437], [6.5, 4.325, 5.626], [5.814, 8.952, 9.654], [9.66, 9.924, 12.516], [5.953, 2.95, 6.228], [1.603, 8.041, 9.497], [6.471, 8.062, 11.971], [3.918, 0.04, 8.814], [9.85, 5.248, 10.402], [9.798, 5.243, 12.07], [4.299, 8.98, 9.126], [9.634, 3.344, 5.757], [9.035, 6.769, 6.429], [1.346, 0.962, 8.619], [1.902, 3.884, 11.8], [5.312, 2.772, 12.359], [6.416, 5.857, 6.048], [0.477, 8.776, 10.391], [2.049, 9.017, 6.468], [6.384, 1.806, 10.184], [10.226, 0.905, 8.65], [7.136, 6.622, 10.028], [4.352, 7.884, 7.92], [3.193, 3.701, 6.577], [1.451, 6.429, 9.419], [5.814, 6.883, 12.958], [0.735, 9.336, 5.611], [3.089, 8.443, 10.121], [6.67, 7.24, 14.247], [9.304, 1.963, 7.816], [5.926, 1.383, 11.718], [8.743, 6.346, 8.002], [9.842, 10.011, 7.923], [3.382, 4.521, 12.089], [4.4, 3.028, 5.664], [8.342, 8.999, 10.383], [3.531, 5.275, 7.058], [5.111, 4.083, 10.102], [4.935, 0.148, 11.902], [7.236, 1.981, 5.912], [2.794, 10.474, 6.576], [9.833, 9.723, 6.323], [7.792, 6.409, 5.474], [2.004, 2.103, 14.176], [2.528, 3.483, 14.804], [3.943, 6.858, 6.684], [9.816, 0.696, 10.222], [7.516, 4.09, 9.096], [2.979, 0.832, 14.392], [2.828, 7.73, 5.87], [3.059, 2.506, 7.699], [2.815, 0.906, 7.928], [7.303, 1.04, 12.502], [2.143, 0.09, 20.679], [5.769, 4.604, 17.94], [5.349, 5.43, 21.168], [8.656, 4.125, 17.47], [0.109, 5.259, 24.644], [9.108, 0.607, 17.682], [5.373, 3.924, 19.868], [0.806, 0.337, 19.37], [1.86, 7.923, 23.54], [7.108, 5.26, 24.644], [3.215, 8.55, 16.212], [0.476, 2.279, 19.23], [7.109, 6.512, 23.061], [8.893, 7.441, 21.276], [8.858, 7.923, 23.542], [1.324, 6.844, 18.43], [7.106, 3.788, 23.256], [5.355, 2.672, 23.546], [0.107, 9.038, 23.257], [8.857, 4.112, 25.072], [7.11, 0.007, 24.65], [7.106, 1.261, 23.069], [0.333, 4.956, 20.043], [0.108, 0.006, 24.651], [5.363, 9.36, 25.072], [1.858, 4.11, 25.074], [1.951, 3.754, 19.642], [3.792, 2.606, 19.321], [7.111, 9.041, 23.253], [5.402, 7.921, 21.378], [7.045, 6.602, 21.037], [5.23, 2.144, 16.422], [5.353, 1.304, 25.023], [6.953, 2.37, 19.294], [1.856, 6.552, 25.012], [0.139, 7.022, 20.254], [5.358, 6.555, 25.014], [3.607, 5.259, 24.642], [9.848, 0.344, 15.902], [3.605, 3.786, 23.254], [8.856, 9.358, 25.075], [8.86, 1.302, 25.023], [1.875, 8.531, 17.587], [7.496, 4.95, 19.999], [5.493, 9.064, 19.487], [1.856, 1.3, 25.025], [7.496, 5.739, 18.013], [5.356, 4.114, 25.068], [3.561, 1.387, 21.013], [5.418, 2.55, 21.434], [3.747, 8.078, 19.243], [1.856, 2.669, 23.549], [0.108, 6.511, 23.059], [3.608, 6.512, 23.059], [1.861, 9.357, 25.07], [3.435, 5.12, 19.747], [8.86, 6.553, 25.016], [5.669, 9.568, 17.568], [1.836, 7.431, 21.293], [0.108, 1.259, 23.067], [2.132, 2.794, 21.416], [5.105, 0.16, 20.596], [8.856, 2.672, 23.548], [3.68, 6.77, 20.839], [3.605, 1.26, 23.067], [5.361, 7.923, 23.54], [7.461, 9.952, 19.889], [3.61, 0.007, 24.65], [3.613, 9.039, 23.256], [8.659, 2.193, 21.407], [7.007, 1.126, 20.909], [0.108, 3.786, 23.257], [9.152, 3.427, 19.784], [0.678, 6.256, 15.33], [1.741, 8.13, 13.479], [7.313, 2.275, 17.018], [6.731, 7.415, 19.192], [4.278, 7.31, 13.172], [9.302, 1.852, 13.058], [3.476, 9.456, 13.181], [8.416, 1.598, 15.131], [7.432, 7.199, 16.746], [2.534, 6.083, 14.112], [0.314, 9.066, 16.421], [9.265, 6.652, 18.575], [0.235, 5.345, 17.199], [4.108, 5.813, 15.645], [3.873, 3.933, 16.668], [-0.256, 7.933, 14.229], [0.03, 8.98, 19.31], [0.952, 5.024, 12.486], [8.46, 8.813, 18.162], [1.68, 2.441, 12.533], [7.083, 9.621, 13.684], [9.354, 6.629, 12.684], [4.106, 0.259, 16.39], [5.332, 7.656, 16.017], [8.685, 9.44, 15.13], [1.892, 4.011, 17.638], [0.526, 1.552, 14.67], [2.115, 0.062, 17.909], [5.197, 9.632, 14.73]]}, "run_times": ["melt and quench of 2 cells with the learned potential PET-MAD, 64 runs (174 atoms): 2,160 to 6,438 s each on 4 vCPUs (AMD EPYC, Intel Xeon).", "r²SCAN relaxation in VASP, 128 runs (174 atoms): 1,332 to 7,507 s each on 16 vCPUs (AMD EPYC, Intel Xeon).", "HSE06 single point in VASP, 4 runs (174 atoms): 1,498 to 1,744 s each on 16 vCPUs (AMD EPYC)."]}